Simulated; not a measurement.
{"film": "amorphous In–Ga–Zn oxide (In:Ga:Zn = 2:1:2)", "defect": "one H in an oxygen vacancy", "method": "Plane-wave PAW DFT in VASP 6.6.1, with the potentials In_d, Ga_d_GW, Zn, O and H, at 450 eV, in a periodic amorphous cell of about 72 metal atoms, made self-consistent at the one k-point (¼, ¼, ¼). Each run begins with a rough one in PBEsol, which in a charged cell gives a BRMIX warning, as it starts from neutral atoms. Every run is a single point at a structure that r²SCAN relaxed in our DFT code, in a cell that a learned potential had quenched. A defect's structure is a minimum from a search about one site. It needn't be the lowest there, nor its charge the stable one. The cell has one defect for about 100 O, and a uniform background cancels any charge. Its O are matched to the perfect film's by the least movement, which also names any vacant site, and a distance from the defect is from the nearest of that site and its H. r²SCAN and LAK are meta-GGAs, and HSE06 is a screened hybrid. A shift is a core electron's binding energy, as XPS sees it, less its element's mean in the perfect cell. An initial-state shift has no hole, and is that of the depth of r²SCAN's 1s level, for the metals too. A shift with the hole comes from the cost in total energy of taking an electron from one atom's O 1s, In 3d, Ga 2p or Zn 2p shell and out of the cell, while the valence electrons relax, without spin, and the atoms and the other core electrons are held. That cost less the 1s level's depth is set against its mean over eight O, or two atoms of that metal, drawn at random from the perfect cell, and the difference is added to the initial-state shift. A defect's cell is aligned with the perfect one on the levels of the half of the atoms that lie furthest from the defect. The atoms described are any hydroxyl's O, the nearest metal to any H on metal and, where electrons are trapped, the nearby metal or pair of metals whose spheres gain most s electrons in r²SCAN. Beside an H, those must also match the metals that hold the electrons in our DFT code. If that leaves no O or no metal, the most changed one is added, which is that within 4 Å whose 1s level the defect moves most, up or down. In, Ga and Zn count as bonded to O within 2.65, 2.35 and 2.5 Å, and to H within 2.45, 2.2 and 2.25, and H to O within 1.3.", "film's_making": "The film is modelled by 7 cubic, periodic and stoichiometric cells of 161 atoms, with no surface and no hydrogen of their own. A learned potential cooled each from a melt, at 10 K/ps from 1,900 to 700 K, at no pressure. 1 more of this film's cells was dropped for beginning to crystallise. r²SCAN relaxed the cells to zero pressure, though a cube keeps a shear stress of about 1 GPa, and aged them: it put a vacancy (neutral, and +2) or a proton at each O, or a hydride beside each metal atom, relaxed, undid that and relaxed again, and kept any form that was over 0.04 eV lower with no O–O or metal–metal bond. A wider search can still find lower ones. A sputtered or ALD film isn't made so, and its structure may differ.", "known_errors": "An initial-state shift can have the wrong sign beside a defect: in our first 450 or so defects, r²SCAN's hole added 0.4 to 1.0 eV at a hydroxyl, and took 0.3 to 1.0 eV from a metal with trapped electrons, 0.2 ± 0.1 from a hydride's metal and 0.1 ± 0.2 from an O beside a vacancy. Beside a charged defect that was alone, with no free carriers, the shifts would be roughly 0.2 eV higher for each positive charge and lower for each negative one, which can be 100% of them, and that isn't added. The few drawn atoms leave the zero of the shifts with a hole unsure by about 0.04 eV, or 8% of a shift of 0.5 eV. In five defects' cells, a cutoff of 600 eV or four k-points moved r²SCAN's shifts by at most 0.01 eV, or 2% of their mean size. Between gases, such shifts were within about 5% of those of PySCF with all electrons, though each metal had only two or three gases. No larger cell was tried, and no second code has repeated a film.", "lab_check": "Against hydroxyls' measured O 1s shifts in eight crystalline hydroxides and oxyhydroxides, r²SCAN's were 14% (0.16 eV) off on average, mostly too small, which passes our bar of 25%. LAK's and HSE06's were 12% off. In amorphous InGaZnO₄, ZnGa₂O₄ and ZnAl₂O₄, seven separations of O 1s from a metal's line, less the same in that metal's own oxide, were 92% (0.23 eV) off in r²SCAN, which misses that bar, though the sources themselves scatter by 0.1 to 0.3 eV. The shifts of metal–metal bonds in GaSe and InSe had the right sign and were 33% too small, but are too few for a test. No shift at a vacancy or a hydride was checked.", "series": "XPS shifts: single H atoms in oxygen vacancies in amorphous In–Ga–Zn oxide (In:Ga:Zn = 2:1:2)", "cell": {"name": "cell 7, site 105", "atoms_with_no_defect": "In28 Ga14 Zn28 O91", "side_Å": 12.69, "film's_density_g/cm³": 6.03}, "charge": "+1", "hydrogen_is": "H on metal", "metals_about_the_vacant_site_in_the_perfect_film": "In2Zn", "atoms_within_4_Å_of_the_defect_or_described_below,_by_their_numbers_in_this_cell,_xyz_in_Å": "the vacant site: 0.32 0.71 -0.01; H 160: 0.00 0.00 0.00; In 3: -1.08 -0.04 -1.38; O 145: 1.77 2.57 -0.27; Zn 42: -1.18 0.73 1.94; Zn 54: 0.01 3.19 -0.74; O 157: 2.30 -1.23 0.48; O 102: -1.52 2.07 -1.37; In 0: 3.02 0.82 -0.37; O 153: -2.65 0.27 0.82; O 84: 0.53 -1.88 -1.99; Zn 45: 1.06 -1.60 2.08; O 151: 0.14 -0.17 2.88; Ga 39: 1.43 -2.79 -0.60; O 144: 0.32 -3.06 0.95; O 80: -0.13 0.32 -3.34; O 127: -1.45 2.55 2.20; O 123: 2.79 0.36 -2.37; Ga 36: 1.44 -0.63 -3.06; O 154: -3.02 -0.64 -1.81; Ga 29: -3.25 -1.42 1.19; O 111: -2.61 -2.77 0.06; O 125: 3.70 1.81 1.44; Ga 33: 2.80 3.46 1.13; Zn 59: -0.34 4.07 1.83; In 23: -3.45 1.80 -0.49", "atoms": [{"line": "O 1s of atom 127", "is": "the most changed O within 4 Å", "neighbours_(and_how_many_O_each_metal_has)": "Ga at 1.85 Å (4 O), Zn at 1.86 Å (3 O), Zn at 1.92 Å (4 O)", "from_the_defect_Å": 3.38, "in_the_perfect_film": "Ga at 1.90 Å (4 O), Zn at 1.96 Å (4 O), Zn at 2.02 Å (4 O), In at 2.42 Å (5 O)", "moved_from_there_Å": 0.37, "initial-state_shift_in_r²SCAN_eV": -0.31, "of_which_the_change_from_the_perfect_film_eV": -0.7, "shift_with_the_hole_eV": {"r²SCAN": -0.13, "LAK": -0.15, "HSE06": -0.17}}, {"line": "In 3d of atom 3", "is": "the nearest metal to an H on metal", "neighbours": "O at 2.07, 2.16, 2.21 and 2.52 Å; H at 1.76 Å; nearest metal Ga at 3.08 Å", "from_the_defect_Å": 1.76, "in_the_perfect_film": "O at 2.05, 2.09, 2.15, 2.25, 2.40 and 2.48 Å; nearest metal Ga at 3.10 Å", "moved_from_there_Å": 0.04, "initial-state_shift_in_r²SCAN_eV": 0.44, "of_which_the_change_from_the_perfect_film_eV": 0.3, "shift_with_the_hole_eV": {"r²SCAN": 0.32, "LAK": 0.31, "HSE06": 0.31}}], "other_atoms_within_4_Å": {"columns": "the atom (and its neighbours), its distance from the defect in Å, its initial-state shift in r²SCAN, and the change in that from the perfect film, in eV", "rows": ["O 145 (InGaZn, was In2GaZn) 2.38 -0.14 -0.19", "Zn 42 (3 O, was 4 O) 2.38 0.32 0.39", "Zn 54 (4 O) 2.61 0.27 0.01", "O 157 (InGa2Zn) 2.65 0.69 0.14", "O 102 (In2Zn2) 2.66 0.07 0.23", "In 0 (6 O, was 5 O) 2.73 0.37 0.07", "O 153 (InGaZn, was In2GaZn) 2.79 0.17 -0.16", "O 84 (In2Ga2) 2.79 0.75 -0.04", "Zn 45 (4 O) 2.83 0.23 0.07", "O 151 (InZn2) 2.89 0.34 0.10", "Ga 39 (5 O) 3.19 0.21 0.07", "O 144 (Ga2Zn2) 3.22 0.46 0.11", "O 80 (InGaZn2) 3.36 0.38 -0.03", "O 123 (In2Ga) 3.43 0.41 0.00", "Ga 36 (4 O) 3.44 0.04 -0.05", "O 154 (InZn2) 3.58 -0.20 0.30", "Ga 29 (4 O) 3.74 -0.14 -0.02", "O 111 (Ga2Zn) 3.81 0.28 0.00", "O 125 (In2GaZn) 3.84 0.31 -0.17", "Ga 33 (5 O) 3.87 -0.31 -0.16", "Zn 59 (4 O) 3.89 -0.27 -0.28", "In 23 (5 O) 3.92 0.04 -0.12"]}, "initial-state_shifts_in_r²SCAN_of_the_cell's_90_O": {"mean_change_from_the_perfect_film_of_the_13_within_4_Å_eV": -0.03, "greatest_eV": {"here": 0.8, "at_the_same_sites_in_the_perfect_film": 0.9}, "number_over_+0.8_eV": {"here": 1, "at_the_same_sites_in_the_perfect_film": 1}}, "rough_addition_to_the_shifts_beside_the_defect_if_it_were_alone,_with_no_background_or_free_carriers,_as_a_point_charge_in_the_film's_calculated_static_permittivity_eV": 0.2, "mean_seconds_for_one_hole_on_16_vCPUs,_with_the_last_two_starting_from_r²SCAN's_orbitals": {"the start in PBEsol": 269, "r²SCAN": 381, "LAK": 456, "HSE06": 2398}, "run_times": ["r²SCAN ground state, with core levels and field gradients, in VASP, 2 runs (161 atoms): 511 to 686 s each on 16 vCPUs (AMD EPYC, Intel Xeon).", "single points with a core hole in r²SCAN, then LAK, then HSE06, in VASP, 2 runs (161 atoms): 2,740 to 4,272 s each on 16 vCPUs (AMD EPYC, Intel Xeon).", "LAK ground state, with core levels and field gradients, in VASP (161 atoms): 884 s on 16 vCPUs (Intel Xeon).", "HSE06 ground state, with core levels and field gradients, in VASP (161 atoms): 3,573 s on 16 vCPUs (AMD EPYC)."]}